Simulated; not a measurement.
{"formula": "C15H11BrF3NO2S", "space_group": "P2_1", "property": "spin–orbit splittings at the band edges", "method": {"name": "r²SCAN with spin–orbit coupling", "program": "dft", "known_error": "In our tests on 11 semiconductors with no atom heavier than tellurium, r²SCAN's split-off energies were typically 5% under the measured ones (in Carrier and Wei, arXiv:cond-mat/0403409), while its gaps are usually too narrow, and its spin splittings have had only one test against measurement (Sakano et al., arXiv:1205.3005)."}, "notes": ["The bands, and so the gap, were made self-consistent with spin–orbit coupling, with no atom moved.", "Coordinates of k are in the reciprocal axes of the conventional cell.", "The remaining notes are on the crystal's structure and ground state.", "In a crystal of molecules, the gap in r²SCAN+rVV10 was typically 35 to 45% narrower than by G₀W₀ in our tests."], "values": {"r²SCAN_gap_without_the_coupling_eV": 3.86, "r²SCAN_gap_with_the_coupling_eV": 3.86, "valence_top_at": "near k = (0.21, 0, −0.58)", "conduction_bottom_at": "zone-boundary point k = (0.5, 0, 0)", "valence_spin_splitting_meV": 3, "conduction_spin_splitting_meV": 0, "conduction_spin_splitting_coefficient_α_eV_Å": "under 0.05"}, "structure": {"cell": {"a": 5.665, "b": 10.05, "c": 13.38, "beta": 100.89}, "sites": [["C", "2a", 0.0083, 0, 0.3414], ["C", "2a", 0.0335, 0.967, 0.1675], ["C", "2a", 0.0713, 0.3427, 0.8337], ["C", "2a", 0.0721, 0.0476, 0.253], ["C", "2a", 0.0961, 0.3748, 0.6583], ["C", "2a", 0.1414, 0.2955, 0.7458], ["C", "2a", 0.2598, 0.1619, 0.7431], ["C", "2a", 0.3194, 0, 0.0645], ["C", "2a", 0.3291, 0.1418, 0.6398], ["C", "2a", 0.3435, 0.3647, 0.259], ["C", "2a", 0.402, 0.3443, 0.5549], ["C", "2a", 0.3993, 0.7837, 0.5999], ["C", "2a", 0.4201, 0.3321, 0.4451], ["C", "2a", 0.4425, 0.8017, 0.7072], ["C", "2a", 0.4648, 0.7338, 0.3766], ["H", "2a", 0.0435, 0.0581, 0.4111], ["H", "2a", 0.1014, 0.2836, 0.9028], ["H", "2a", 0.1375, 0.0832, 0.7582], ["H", "2a", 0.1554, 0.1441, 0.2505], ["H", "2a", 0.2358, 0.7404, 0.5575], ["H", "2a", 0.3229, 0.7692, 0.7566], ["H", "2a", 0.3577, 0.0376, 0.6237], ["H", "2a", 0.3334, 0.6828, 0.4126], ["H", "2a", 0.3701, 0.7749, 0.3046], ["H", "2a", 0.4193, 0.1553, 0.8035], ["H", "2a", 0.4579, 0.4437, 0.5835], ["O", "2a", 0.0903, 0.0171, 0.0765], ["O", "2a", 0.1262, 0.1844, 0.5631], ["N", "2a", 0.1468, 0.3268, 0.5634], ["S", "2a", 0.1908, 0.3988, 0.3556], ["Br", "2a", 0.2031, 0.408, 0.1248], ["F", "2a", 0.344, 0.0606, 0.9787], ["F", "2a", 0.3767, 0.8709, 0.0577], ["F", "2a", 0.4802, 0.0521, 0.1411]], "relaxed_in": "r²SCAN+rVV10", "starting_structure": "a measured one from the Crystallography Open Database"}, "ground_state": {"method": "r²SCAN+rVV10", "program": "dft", "energy_above_hull_meV_per_atom": 357, "magnetic_order": "none"}, "notes_on_the_results": {"notes": ["Without the coupling, neither edge is a threefold level that lies clear of the other bands, so no split-off energy is given.", "Spins at the valence edge: the band's two branches lie 2.8 meV apart. The edge is a valley away from the k-points at which time reversal makes them meet, so it has no linear coefficient.", "Spins at the conduction edge: the band's two branches lie within 1 meV of each other. Near the zone-boundary point k = (0.5, 0, 0) they have no splitting that is linear in k, or one with a coefficient under 0.05 eV Å. The fit gives about 0.010, which is too small to be resolved here."]}, "run_times": {"this_property": ["r²SCAN single point, 2 runs (68 atoms): 21 s (16 k-points) and 57 s (56 k-points) on 16 vCPUs (Intel Xeon).", "r²SCAN single point with band energies, 2 runs (68 atoms, 16 k-points): 49 s (bands at 64 k-points) and 51 s (bands at 36 k-points) on 16 vCPUs.", "r²SCAN+SOC single point with band energies (68 atoms, 16 k-points, with a search for the band edges over many further k-points): 3.1 min on 16 vCPUs (AMD EPYC).", "Together these used 98 vCPU-minutes."]}}